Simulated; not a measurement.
{"formula": "AgInTeS4", "space_group": "Imma", "property": "band gap under pressure", "method": {"name": "r²SCAN, from cells of slightly less and more volume with the shape and atoms relaxed, at 0 K", "program": "dft", "known_error": "In our tests of r²SCAN on nine mostly stiff crystals without moments, the gap's dE/d ln V was on average 1.0 eV from the measured one and its dE/dP 7 meV per GPa, though a soft crystal's error per GPa can be many times that."}, "notes": ["The slopes leave out spin–orbit coupling, which can change them.", "The remaining notes are on the crystal's structure and ground state.", "r²SCAN puts Cu's and Ag's filled d levels too high, so such a compound's gap is typically 0.6 to 1.1 eV too narrow, and can close."], "caution": "Some of these results are doubtful; see the notes after them.", "structure": {"cell": {"a": 7.687, "b": 7.766, "c": 11.108}, "sites": [["Ag", "4e", 0, 0.25, 0.6361], ["In", "4c", 0.25, 0.25, 0.25], ["Te", "4a", 0, 0, 0], ["S", "8h", 0, 0.0213, 0.2416], ["S", "8i", 0.2429, 0.25, 0.0088]], "relaxed_in": "r²SCAN", "starting_structure": "a calculated one from the Alexandria database"}, "values": {"gap_slope_with_pressure_meV_per_GPa": -3.3, "gap_slope_with_log_volume_eV": 0.21, "least_direct_gap_slope_with_log_volume_eV": -0.18, "hydrostatic_bulk_modulus_GPa": 64.6}, "ground_state": {"method": "r²SCAN", "program": "dft", "energy_above_hull_meV_per_atom": 35, "band_gap_eV": 0.86, "band_gap_with_spin_orbit_eV": 0.82, "magnetic_order": "none"}, "notes_on_the_results": {"notes": ["With 2% less and more volume (steps of 0.02 in ln V), and the shape and atoms relaxed, the pressure changes by +1.36 and −1.23 GPa, which is a bulk modulus of 64.6 GPa. Each 1% of volume changes a by 0.35%, b by 0.32% and c by 0.33%.", "The r²SCAN gap changes by −4 meV when squeezed and by +4 meV when stretched, so dE/d ln V is 0.21 eV and dE/dP is −3.3 meV per GPa.", "The least direct gap changes by +4 meV when squeezed and by −4 meV when stretched, so its dE/d ln V is −0.18 eV and its dE/dP is 2.8 meV per GPa.", "A slope of under 1 eV in the volume is within the method's error, so even its sign is unsure."]}, "run_times": {"this_property": ["r²SCAN relaxation in a fixed cell, 8 runs (14 atoms, 5×5×5 k-mesh): from 9 s (2 steps) to 16 s (4 steps) on 16 vCPUs (AMD EPYC), summing to 99 s.", "r²SCAN single point with band energies, 3 runs (14 atoms, 72 k-points, bands at 40 k-points): 6 to 10 s each on 16 vCPUs (AMD EPYC), summing to 24 s.", "Together these used 33 vCPU-minutes."]}}